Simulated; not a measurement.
{"formula": "Cu2Ga2Te3S", "space_group": "C2", "property": "surface energy and band edges", "of": {"face": "(1 1 -1)", "terminations": ["CuGaTeS, with GaTe at 1.94 Å beneath it as cut", "Cu, with Te at 0.16 Å beneath it as cut"]}, "method": {"name": "r²SCAN+rVV10 on a slab, with HSE06 for the band edges that are marked so", "program": "dft", "known_error": "In our tests on ten faces, ionisation energies were on average 0.4 eV off in HSE06 and 0.8 in r²SCAN, and up to 1.1 and 1.7 too low (MgO), and seven faces' affinities 0.3 and 0.4 eV off on average, and up to 0.9 and 1.2; the surface energy is untested."}, "notes": ["The cut breaks 4.2 Ga–Te (2.61 to 2.64 Å), 2.1 Cu–S (2.27 Å) and 2.1 Cu–Te (2.55 Å) bonds per nm², for the two new faces together.", "The slab's two sides differ, so its energy and stress are their means, and any pair of numbers is in the order of the terminations.", "The slab is bare and stoichiometric. A learned potential (PET-OMat) chose its cut and starting positions, from which r²SCAN+rVV10 relaxed it, with its middle held. A reconstruction may have been missed.", "The values leave out spin–orbit coupling.", "The remaining notes are on the crystal's structure and ground state.", "r²SCAN+rVV10 puts Cu's and Ag's filled d levels too high, so such a compound's gap is typically 0.6 to 1.1 eV too narrow, and can close."], "caution": "Some of these results are doubtful; see the notes after them.", "values": {"mean_surface_energy_J_per_m2": 0.52, "ionisation_energy_eV": [4.93, 4.86], "electron_affinity_eV": [4.11, 4.05], "ionisation_energy_hse06_eV": [5.37, 5.29], "electron_affinity_hse06_eV": [3.89, 3.81], "mean_tensile_surface_stress_averaged_over_directions_N_per_m": 0.3, "outer_atoms_move_out_from_slab_middle_A": [{"Ga": -0.55, "Cu": -0.51, "S": -0.14, "Te": 0.36}, {"Cu": -0.85}]}, "structure": {"cell": {"a": 12.885, "b": 5.837, "c": 5.816, "beta": 116.17}, "sites": [["Cu", "4c", 0.113, 0, 0.8357], ["Ga", "4c", 0.1194, 0.4545, 0.3866], ["Te", "2a", 0, 0.7312, 0], ["Te", "4c", 0.2495, 0.7221, 0.7656], ["S", "2b", 0, 0.2252, 0.5]], "relaxed_in": "r²SCAN+rVV10", "starting_structure": "a calculated one, made by putting other elements into a structure from the Materials Project or the Crystallography Open Database and relaxing it with the learned potential PET-OMat", "slab": {"atoms": 40, "thickness_A": 20.6, "surface_cell": {"a": 7.07, "b": 7.13, "gamma": 109.1}}}, "ground_state": {"method": "r²SCAN+rVV10", "program": "dft", "energy_above_hull_meV_per_atom": 29, "magnetic_order": "none"}, "notes_on_the_results": {"notes": ["Relaxing moves Cu atoms by up to 1.1 Å, so the values are of a face that has rearranged, and may no longer end as it was cut.", "Another cut of this face gives 0.51 J/m², as the mean of its two sides."]}, "run_times": {"this_property": ["The learned potential PET-OMat, first guess at the structure, which DFT may not use (8 atoms): 8 s on 4 vCPUs (Intel Xeon).", "The learned potential PET-OMat, screening and relaxations of candidate slabs, 3 runs (at most 128 atoms): from 50 s (1 face) to 4.1 min (15 faces) on 16 vCPUs, summing to 6.0 min.", "r²SCAN+rVV10 single point, 16 runs (cell with vacuum): from 17 s (24 atoms, 9 k-points) to 51 s (40 atoms, 16 k-points) on 16 vCPUs (AMD EPYC), summing to 8.9 min.", "r²SCAN+rVV10 single point, 3 runs (8 atoms): from 30 s to 37 s (both of those: 140 k-points) on 4 vCPUs (AMD EPYC), summing to 99 s.", "r²SCAN+rVV10 relaxation in a fixed cell, 8 runs (16 k-points, cell with vacuum): from 41 s (24 atoms, 6 steps) to 88 s (40 atoms, 5 steps) on 16 vCPUs, summing to 8.4 min.", "r²SCAN+rVV10 single point with band energies, 4 runs (cell with vacuum): from 73 s (32 atoms, 20 k-points, bands at 29 k-points) to 1.9 min (40 atoms, 16 k-points, bands at 20 k-points) on 16 vCPUs (AMD EPYC), summing to 6.0 min.", "r²SCAN+rVV10 single point with band energies, 2 runs (8 atoms, bands at 1 k-point): 12 s (75 k-points) and 25 s (5×5×5 k-mesh) on 4 vCPUs (AMD EPYC).", "HSE06 single point with band energies (8 atoms, 75 k-points, bands at 2 k-points): 30 s on 16 vCPUs (AMD EPYC).", "HSE06 single point, 4 runs (24 atoms, 9 k-points, cell with vacuum): 8.5 to 13 min each on 16 vCPUs (AMD EPYC), summing to 39 min.", "Together these used 19 vCPU-hours.", "These runs were for 4 cuts of its faces together."]}}